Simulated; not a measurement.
{"formula": "Ag2SnGeS4", "space_group": "Pmn2_1", "property": "infrared spectrum", "method": {"name": "r²SCAN, from the harmonic vibrations at Γ and the Born charges", "program": "dft", "known_error": "In our tests of r²SCAN on 200 measured infrared and Raman lines of 41 crystals, half of the frequencies were within 1.6% and nine in ten within 7%, soft ones worst, but no intensity was compared with a measurement."}, "notes": ["By symmetry, the optical modes are 10A2, seen in Raman spectra alone; and 13A1 + 9B1 + 13B2, seen in both Raman and infrared spectra.", "Only a few kinds of bond are examined in naming a mode's motion, so it may also stretch others.", "The lines are at their harmonic, transverse frequencies. Stability away from Γ wasn't calculated. Intensities are areas, averaged over directions and for a mole of the formula as it's written. A relative one has the largest as 100, and is null where symmetry forbids the line. Brackets give the direction of the field that is absorbed. Only the main shares of the kinetic energy are given.", "The values leave out spin–orbit coupling.", "The remaining notes are on the crystal's structure and ground state.", "r²SCAN puts Cu's and Ag's filled d levels too high, so such a compound's gap is typically 0.6 to 1.1 eV too narrow, and can close."], "values": {"infrared_active_lines": 35, "strongest_line_cm-1": 368, "its_intensity_km_per_mol": 957, "total_intensity_km_per_mol": 3008, "highest_polar_longitudinal_frequency_cm-1": 405, "lines": [{"frequency_cm-1": 34, "symmetry": "A2", "relative_intensity": null, "raman_active": true, "kinetic_energy": "Ag 86%"}, {"frequency_cm-1": 39, "symmetry": "A1 (∥ c)", "relative_intensity": 0, "raman_active": true, "kinetic_energy": "Ag 78%"}, {"frequency_cm-1": 44, "symmetry": "B1 (∥ a)", "relative_intensity": 0, "raman_active": true, "kinetic_energy": "Ag 94%"}, {"frequency_cm-1": 46, "symmetry": "B2 (∥ b)", "relative_intensity": 0, "raman_active": true, "kinetic_energy": "Ag 44%, Sn 29%"}, {"frequency_cm-1": 46, "symmetry": "A2", "relative_intensity": null, "raman_active": true, "kinetic_energy": "Ag 79%"}, {"frequency_cm-1": 48, "symmetry": "A1 (∥ c)", "relative_intensity": 0, "raman_active": true, "kinetic_energy": "Sn 49%, Ag 28%"}, {"frequency_cm-1": 51, "symmetry": "B1 (∥ a)", "relative_intensity": 0, "raman_active": true, "kinetic_energy": "Ag 52%, Sn 29%, S 16%"}, {"frequency_cm-1": 52, "symmetry": "A2", "relative_intensity": null, "raman_active": true, "kinetic_energy": "Ag 54%, Sn 26%, S 16%"}, {"frequency_cm-1": 55, "symmetry": "B2 (∥ b)", "relative_intensity": 0, "raman_active": true, "kinetic_energy": "Ag 67%, Sn 19%"}, {"frequency_cm-1": 61, "symmetry": "B1 (∥ a)", "relative_intensity": 0, "raman_active": true, "kinetic_energy": "Ag 86%"}, {"frequency_cm-1": 63, "symmetry": "A2", "relative_intensity": null, "raman_active": true, "kinetic_energy": "Ag 56%, Sn 24%"}, {"frequency_cm-1": 64, "symmetry": "B2 (∥ b)", "relative_intensity": 0, "raman_active": true, "kinetic_energy": "Sn 59%, Ag 30%"}, {"frequency_cm-1": 69, "symmetry": "A1 (∥ c)", "relative_intensity": 0, "raman_active": true, "kinetic_energy": "Sn 45%, Ag 35%"}, {"frequency_cm-1": 81, "symmetry": "A1 (∥ c)", "relative_intensity": 0, "raman_active": true, "kinetic_energy": "Ag 64%, Sn 26%"}, {"frequency_cm-1": 89, "symmetry": "B2 (∥ b)", "relative_intensity": 2, "raman_active": true, "kinetic_energy": "Ag 71%"}, {"frequency_cm-1": 107, "symmetry": "A2", "relative_intensity": null, "raman_active": true, "kinetic_energy": "S 42%, Sn 37%, Ge 21%", "motion": "shifts GeS₄ groups"}, {"frequency_cm-1": 111, "symmetry": "B2 (∥ b)", "relative_intensity": 4, "raman_active": true, "kinetic_energy": "S 27%, Ag 26%, Sn 23%"}, {"frequency_cm-1": 112, "symmetry": "B1 (∥ a)", "relative_intensity": 59, "raman_active": true, "kinetic_energy": "S 43%, Sn 41%", "motion": "stretches Sn–S"}, {"frequency_cm-1": 114, "symmetry": "A1 (∥ c)", "relative_intensity": 0, "raman_active": true, "kinetic_energy": "S 35%, Ge 31%, Ag 26%"}, {"frequency_cm-1": 126, "symmetry": "A1 (∥ c)", "relative_intensity": 8, "raman_active": true, "kinetic_energy": "Ge 36%, S 25%, Ag 20%"}, {"frequency_cm-1": 138, "symmetry": "B2 (∥ b)", "relative_intensity": 0, "raman_active": true, "kinetic_energy": "Ge 44%, S 26%, Sn 15%"}, {"frequency_cm-1": 154, "symmetry": "A2", "relative_intensity": null, "raman_active": true, "kinetic_energy": "S 80%, Ge 17%", "motion": "turns GeS₄ groups"}, {"frequency_cm-1": 171, "symmetry": "B1 (∥ a)", "relative_intensity": 0, "raman_active": true, "kinetic_energy": "S 68%, Ge 20%", "motion": "stretches Ag–S"}, {"frequency_cm-1": 187, "symmetry": "A1 (∥ c)", "relative_intensity": 0, "raman_active": true, "kinetic_energy": "S 91%", "motion": "bends GeS₄ groups"}, {"frequency_cm-1": 189, "symmetry": "B2 (∥ b)", "relative_intensity": 2, "raman_active": true, "kinetic_energy": "S 81%, Ge 17%", "motion": "bends GeS₄ groups"}, {"frequency_cm-1": 204, "symmetry": "A2", "relative_intensity": null, "raman_active": true, "kinetic_energy": "S 86%", "motion": "turns GeS₄ groups"}, {"frequency_cm-1": 205, "symmetry": "B1 (∥ a)", "relative_intensity": 0, "raman_active": true, "kinetic_energy": "S 97%", "motion": "turns GeS₄ groups"}, {"frequency_cm-1": 209, "symmetry": "B2 (∥ b)", "relative_intensity": 1, "raman_active": true, "kinetic_energy": "S 84%", "motion": "turns GeS₄ groups"}, {"frequency_cm-1": 210, "symmetry": "A1 (∥ c)", "relative_intensity": 4, "raman_active": true, "kinetic_energy": "S 76%", "motion": "stretches Ag–S"}, {"frequency_cm-1": 212, "symmetry": "A2", "relative_intensity": null, "raman_active": true, "kinetic_energy": "S 94%", "motion": "bends GeS₄ groups"}, {"frequency_cm-1": 217, "symmetry": "B1 (∥ a)", "relative_intensity": 8, "raman_active": true, "kinetic_energy": "S 84%", "motion": "bends GeS₄ groups"}, {"frequency_cm-1": 220, "symmetry": "A1 (∥ c)", "relative_intensity": 33, "raman_active": true, "kinetic_energy": "S 78%", "motion": "bends GeS₄ groups"}, {"frequency_cm-1": 234, "symmetry": "B1 (∥ a)", "relative_intensity": 0, "raman_active": true, "kinetic_energy": "S 94%", "motion": "bends GeS₄ groups"}, {"frequency_cm-1": 235, "symmetry": "B2 (∥ b)", "relative_intensity": 1, "raman_active": true, "kinetic_energy": "S 88%", "motion": "bends GeS₄ groups"}, {"frequency_cm-1": 244, "symmetry": "A2", "relative_intensity": null, "raman_active": true, "kinetic_energy": "S 88%", "motion": "bends GeS₄ groups"}, {"frequency_cm-1": 258, "symmetry": "B2 (∥ b)", "relative_intensity": 19, "raman_active": true, "kinetic_energy": "S 86%", "motion": "bends GeS₄ groups"}, {"frequency_cm-1": 259, "symmetry": "A1 (∥ c)", "relative_intensity": 2, "raman_active": true, "kinetic_energy": "S 87%", "motion": "bends GeS₄ groups"}, {"frequency_cm-1": 338, "symmetry": "A1 (∥ c)", "relative_intensity": 4, "raman_active": true, "kinetic_energy": "S 89%", "motion": "stretches Ge–S"}, {"frequency_cm-1": 343, "symmetry": "B2 (∥ b)", "relative_intensity": 2, "raman_active": true, "kinetic_energy": "S 89%", "motion": "stretches Ge–S"}, {"frequency_cm-1": 358, "symmetry": "B2 (∥ b)", "relative_intensity": 6, "raman_active": true, "kinetic_energy": "S 79%, Ge 20%", "motion": "stretches Ge–S antisymmetrically"}, {"frequency_cm-1": 358, "symmetry": "A1 (∥ c)", "relative_intensity": 29, "raman_active": true, "kinetic_energy": "S 77%, Ge 22%", "motion": "stretches Ge–S antisymmetrically"}, {"frequency_cm-1": 368, "symmetry": "B1 (∥ a)", "relative_intensity": 100, "raman_active": true, "kinetic_energy": "S 65%, Ge 35%", "motion": "stretches Ge–S antisymmetrically"}, {"frequency_cm-1": 372, "symmetry": "A1 (∥ c)", "relative_intensity": 2, "raman_active": true, "kinetic_energy": "S 78%, Ge 22%", "motion": "stretches Ge–S antisymmetrically"}, {"frequency_cm-1": 377, "symmetry": "B2 (∥ b)", "relative_intensity": 26, "raman_active": true, "kinetic_energy": "S 71%, Ge 29%", "motion": "stretches Ge–S antisymmetrically"}, {"frequency_cm-1": 380, "symmetry": "A2", "relative_intensity": null, "raman_active": true, "kinetic_energy": "S 64%, Ge 36%", "motion": "stretches Ge–S antisymmetrically"}]}, "structure": {"cell": {"a": 9.177, "b": 6.549, "c": 6.229}, "sites": [["Ag", "4b", 0.2464, 0.2007, 0], ["Sn", "2a", 0, 0.7357, 0.0324], ["Ge", "2a", 0, 0.3385, 0.4964], ["S", "2a", 0, 0.347, 0.1324], ["S", "2a", 0, 0.663, 0.6123], ["S", "4b", 0.2037, 0.1863, 0.5945]], "relaxed_in": "r²SCAN", "starting_structure": "a calculated one from the Alexandria database"}, "ground_state": {"method": "r²SCAN", "program": "dft", "energy_above_hull_meV_per_atom": 11, "magnetic_order": "none"}, "notes_on_the_results": {"notes": ["The Born charges, as means over directions and each element's atoms, are 1.04 for Ag, 3.38 for Sn, 3.15 for Ge and −2.15 for S. A line's dipole needn't follow from the mean Born charges, since their principal values run from 2.24 to 4.93 for Sn and from −4.39 to −1.05 for S."]}, "run_times": {"this_property": ["r²SCAN DFPT Γ-point phonons, permittivity and Born charges with their ground state (16 atoms, 36 k-points, 567-point k-mesh for the density and further k-points of its own for the field's response): 5.6 min on 16 vCPUs (AMD EPYC)."]}}